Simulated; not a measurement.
{"material": "amorphous C₇₉H₂₁ at 2.713 g/cm³", "nominal_atomic_percent": {"C": 79.0, "H": 21.0}, "how_its_cells_were_made": "Learned potentials (NEPs) cooled 6 melts of about 115 atoms (starting temperature 4000 K) at 35 to 560 K/ps, at the stated density. Of several coolings of each, the amorphous one of lowest energy was annealed by the learned potential PET-MAD. The amorphous ones were 5 from NEP89. VASP, in r²SCAN+rVV10 without spin, then relaxed each glass's atoms at 0 K. Springs hindered gas molecules from forming while it was hot. The density is an input. So fast a quench leaves far more dangling bonds than a real film has, and the composition may really crystallise or unmix.", "remarks": ["Some of these results are doubtful; see the notes after them."], "cell": "Number 2 of 5. One cell's values scatter about the glass's.", "atoms_in_the_cell": {"C": 91, "H": 24}, "structure": {"method": "A learned potential's quench, last relaxed in r²SCAN+rVV10 by our DFT code.", "cubic_cell_side_angstrom": 8.81, "positions_angstrom": {"C": [[3.95, 4.85, 4.37], [7.85, 6.46, 6.57], [7.89, 0.02, 8.31], [4.44, 2.62, 2.71], [2.66, 1.8, 0.89], [5.07, 4.48, 5.05], [0.34, 7.76, 3.32], [8.64, 7.65, 2.1], [1.74, 4.63, 6.3], [6.88, 6.2, 8.73], [3.74, 6.41, 0.69], [2.99, 4.37, 3.5], [3.4, 0.09, 7.49], [3.31, 7.26, 1.81], [2.33, 2.12, 5.57], [6.97, 6.07, 1.42], [3.17, 3.13, 2.81], [7.77, 1.55, 4.81], [6.43, 8.48, 8.66], [5.77, 0.8, 8.06], [3.65, 0.09, 5.97], [2.42, 5.94, 8.74], [4.86, 3.38, 8.24], [6.51, 3.75, 1.28], [0.68, 7.4, 0.97], [8.03, 7.63, 4.24], [2.16, 6.79, 7.46], [2.54, 0.33, 3.71], [4.34, 1.03, 8.18], [1.52, 5.95, 6.43], [8.18, 6.5, 8.02], [4.54, 6.76, 8.2], [8.24, 0.4, 6.9], [8.44, 7.4, 5.61], [6.07, 3.16, 0.03], [5.7, 5.66, 5.61], [7.52, 1.22, 6.2], [4.06, 4.27, 0.07], [2.2, 5.36, 2.88], [2.95, 2.73, 6.71], [6.22, 1.02, 2.01], [7.55, 1.62, 1.59], [0.48, 8.43, 6.29], [7.43, 3.05, 1.99], [7.91, 1.41, 0.1], [6.68, 2.01, 8.29], [2.5, 3.92, 7.17], [0.31, 6.13, 5.66], [0.98, 4.01, 5.35], [0.11, 2.24, 4.08], [6.82, 5.52, 6.31], [4.59, 0.96, 5.32], [1.3, 3.65, 1.45], [5.18, 2.08, 6.12], [5.34, 0.36, 4.24], [3.58, 7.38, 7.3], [5.92, 7.18, 8.28], [2.56, 6.8, 2.83], [2.27, 2.74, 1.85], [1.38, 4.98, 1.84], [0.45, 1.93, 0.03], [0.17, 5.42, 8.54], [2.05, 0.28, 7.96], [5.5, 7.66, 4.06], [7.81, 3.23, 3.44], [6.67, 2.39, 4.2], [1.18, 2.73, 4.99], [6.87, 7.45, 3.57], [4.26, 2.39, 7.29], [3.91, 7.44, 5.86], [1.21, 7.99, 7.54], [0.06, 4.94, 4.83], [7.93, 4.61, 3.93], [0.07, 7.74, 8.49], [1.12, 5.93, 0.74], [1.67, 1.28, 0.0], [5.29, 7.09, 5.43], [6.32, 1.53, 6.88], [7.15, 7.44, 2.11], [4.87, 1.72, 1.74], [6.21, 8.43, 1.43], [4.45, 5.15, 1.16], [6.05, 1.21, 3.5], [8.69, 4.15, 8.35], [5.82, 3.18, 5.27], [3.96, 1.36, 0.77], [2.95, 0.95, 5.01], [2.89, 4.6, 8.31], [0.55, 3.26, 0.35], [5.88, 5.06, 1.74], [1.81, 7.77, 3.7]], "H": [[7.88, 5.52, 1.67], [3.88, 4.82, 1.99], [1.07, 0.19, 5.59], [5.22, 8.02, 1.57], [3.38, 8.33, 1.67], [6.57, 5.23, 8.37], [0.49, 1.56, 3.34], [6.64, 3.48, 5.88], [7.76, 0.57, 4.34], [8.32, 1.1, 2.15], [1.81, 7.37, 4.7], [5.95, 7.65, 6.1], [3.8, 5.9, 4.45], [4.67, 5.76, 7.77], [4.79, 7.22, 3.37], [7.22, 5.35, 3.63], [2.02, 1.03, 3.09], [5.15, 3.14, 3.29], [1.54, 8.03, 1.08], [3.48, 0.18, 3.2], [5.73, 5.02, 2.81], [8.11, 3.76, 7.55], [7.1, 4.55, 6.65], [3.16, 6.89, 5.32]]}}, "density": {"method": "It's an input.", "g_per_cm3": 2.71}, "pressure": {"method": "The static pressure at that density, in r²SCAN+rVV10 by our DFT code.", "known_error": "It was within 1.5 GPa of VASP's in 19 films. It depends on the quench, and isn't a prediction of a deposited film's stress.", "caution": "Some of these results are doubtful; see the notes after them.", "gpa": 26.8, "notes_on_the_results": {"caution": ["At this density the quenched network is strongly compressed, so the values below aren't those of a film that is free of stress."]}}, "thermal_conductivity": {"method": "Calculated by the harmonic theory of Allen and Feldman, in r²SCAN+rVV10 without spin, by our plane-wave PAW DFT code. That relaxed the cell's atoms again at its volume, to 0.003 eV/Å, and found its force constants by perturbation theory, at 500 eV and the k-point (¼, ¼, ¼). They were interpolated to 4×4×4 wavevectors. The long-ranged forces of the Born charges are left out in this cell, where the filled and empty levels at that k-point, which may be a defect's, lie within 0.5 eV, and the levels there are smeared by 0.05 eV. A mode's diffusivity sums its couplings to the others by the heat flux, and we gave that sum's delta function a Gaussian's standard deviation of 3 meV, which is four spacings of the lower half of the modes. The modes have Bose–Einstein statistics, and the structure is frozen at every temperature. Anharmonicity, the long free paths of sound waves, any electrons' heat and a film's interfaces are left out.", "known_error": "It failed its check, and can read far too low. For 17 films of silicon nitride, silicon and carbon at room temperature, it gave a median 0.7 of the measured value, and 0.4 to 1.0 for eight in ten. It told them apart no better than one constant does. Hydrogenated silicon came out at a third of the measured value, and a bulk diamond-like carbon at under a tenth. Three carbon films read 0.8 to 1.5 at room temperature, and 0.4 to 0.9 at 100 K.", "cautions": ["Some of these results are doubtful; see the notes after them."], "at_300_k_w_per_m_k": 1.78, "along_x_y_and_z_at_300_k_w_per_m_k": [1.86, 1.79, 1.68], "by_temperature_w_per_m_k": {"100 K": 0.397, "150 K": 0.757, "200 K": 1.13, "250 K": 1.47, "300 K": 1.78, "400 K": 2.25, "500 K": 2.57, "600 K": 2.79}, "notes_on_the_results": {"cautions": ["In this cell, halving or doubling the Gaussian changes the value at 100 K by 28%."]}}, "notes_on_the_results": {"remarks": ["1 of the 6 melts ended with crystallites or stacked layers, and is left out."]}, "run_times": ["r²SCAN+rVV10 relaxation, perturbation theory and Allen–Feldman sums in our DFT code (115 atoms): 370 s on 16 vCPUs (AMD EPYC)."]}